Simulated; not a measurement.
{"formula": "ScCrNbO6", "space_group": "P-31c", "property": "band gap", "method": {"name": "HSE06, without phonons or spin–orbit coupling", "program": "dft", "known_error": "In our tests on 44 magnetic insulators of 3d metals, HSE06 missed the measured gap, mostly an edge of absorption, by 0.7 eV on average, and was usually too wide."}, "notes": ["The least direct gap is taken within one spin.", "HSE06 can hold up moments and open a false gap in a compound that is really a metal, as many with one d electron or a mixed valence are.", "The remaining notes are on the crystal's structure and ground state.", "r²SCAN+U can choose the wrong magnetic order, or give one to a crystal that really has none."], "values": {"band_gap_eV": 2.17, "gap_type": "indirect", "valence_top_at": "M", "conduction_bottom_at": "Γ", "least_direct_gap_eV": 2.22, "least_direct_gap_at": "Γ", "sizes_of_the_largest_moments_within_atomic_spheres_μB": {"Cr": 1.69}}, "structure": {"cell": {"a": 5.031, "c": 9.1}, "sites": [["Sc", "2b", 0, 0, 0], ["Cr", "2c", "1/3", "2/3", 0.25], ["Nb", "2d", "2/3", "1/3", 0.25], ["O", "12i", 0.0105, 0.3538, 0.1343]], "relaxed_in": "r²SCAN+U (U = 1 eV on Cr)", "starting_structure": "a calculated one from the Alexandria database"}, "ground_state": {"method": "r²SCAN+U", "program": "dft", "energy_above_hull_meV_per_atom": 104, "band_gap_eV": 0.46, "magnetic_order": "ferromagnetic"}, "notes_on_the_results": {"notes": ["Both edges belong to the majority spin."]}, "run_times": {"this_property": ["HSE06 single point with band energies (18 atoms, 48 k-points, bands at 2 k-points, spin-polarised): 47 s on 16 vCPUs (AMD EPYC)."]}}